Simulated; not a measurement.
{"formula": "Ti3CrNi12", "space_group": "P4/mmm", "property": "Bader charges", "method": {"name": "r²SCAN, with Bader's analysis of the density", "program": "our DFT code", "known_error": "In our tests on over 100 crystals, our DFT code's and VASP's mean charges of an element differed by 0.01 e in the median, and by about 0.3 e at most, in perchlorates, where our DFT code's match a calculation with all the electrons."}, "notes": ["Sites are numbered by element in the order of the structure's list, and are given only where an element's atoms differ by 0.05 e or more.", "A Bader charge is not an oxidation state: in a salt it's usually smaller, and in an alloy it also counts how the atoms share the space.", "Our own script averages the atoms' charges, and gives any maximum of the density on a bond between two like atoms of a non-metal or metalloid to those atoms.", "Electrons between the atoms, as in an electride, count as an atom's unless the density has a maximum there.", "The remaining notes are on the crystal's structure and ground state.", "r²SCAN puts the magnetic metals Cr, Fe and Co too low in energy beside many of their compounds, so one that has been made can seem unstable, most of all where that element is among its competing phases.", "r²SCAN can give a metal moments that are too large, or that the real one lacks, and can choose the wrong order."], "caution": "The crystal's structure or ground state is in some doubt; see the notes after the results.", "values": {"mean_charges_e": {"Ti": 1.45, "Cr": 0.85, "Ni": -0.43}, "charges_of_unlike_sites_e": {"Ni1": -0.49, "Ni2": -0.3, "Ni3": -0.47, "Ni4": -0.48, "Ni5": -0.39}, "mean_basin_volumes_Å3": {"Ti": 8.8, "Cr": 9.9, "Ni": 12.1}}, "structure": {"cell": {"a": 3.562, "c": 14.256}, "sites": [["Ti", "1a", 0, 0, 0], ["Ti", "2g", 0, 0, 0.2524], ["Cr", "1b", 0, 0, 0.5], ["Ni", "1c", 0.5, 0.5, 0], ["Ni", "1d", 0.5, 0.5, 0.5], ["Ni", "2h", 0.5, 0.5, 0.2502], ["Ni", "4i", 0, 0.5, 0.1251], ["Ni", "4i", 0, 0.5, 0.3757]], "relaxed_in": "r²SCAN", "starting_structure": "a calculated one from the Alexandria database"}, "ground_state": {"method": "r²SCAN", "program": "our DFT code", "energy_above_hull_meV_per_atom": 23, "magnetic_order": "ferromagnetic", "kind_of_order_is_decided_in_this_method": false}, "notes_on_the_results": {"notes": ["The remaining notes are on the crystal's structure and ground state.", "The magnetic order is undecided, since the lowest states are too close to rank with confidence."]}, "run_times": {"this_property": ["Our DFT code, r²SCAN single point with Bader charges (16 atoms, 1,352 k-points, spin-polarised): 58 s on 16 vCPUs (AMD EPYC)."]}}